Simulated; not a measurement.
{"formula": "Ca7HfN6", "space_group": "Ibam", "property": "band gap", "method": {"name": "HSE06, without phonons or spin–orbit coupling, but for the values that name the coupling", "program": "dft", "known_error": "In our tests on 150 semiconductors to which it gave 1 to 4 eV, HSE06 missed the measured gap by 0.3 eV on average, and was up to about 1 eV too narrow in ionic ones."}, "notes": ["The change that spin–orbit coupling makes to the gap is from HSE06 made self-consistent with it.", "Coordinates of k are in the reciprocal axes of the conventional cell."], "structure": {"cell": {"a": 6.349, "b": 11.692, "c": 12.944}, "sites": [["Ca", "4a", 0, 0, 0.25], ["Ca", "8j", 0.2185, 0.0428, 0], ["Ca", "16k", 0.1148, 0.2727, 0.1219], ["Hf", "4b", 0.5, 0, 0.25], ["N", "8j", 0.1196, 0.8429, 0], ["N", "16k", 0.1979, 0.3923, 0.3283]], "relaxed_in": "r²SCAN", "starting_structure": "a calculated one from the Materials Project"}, "values": {"band_gap_eV": 2.07, "gap_type": "indirect", "valence_top_at": "zone-boundary point k = (0, 0, 1)", "conduction_bottom_at": "Γ", "least_direct_gap_eV": 2.26, "least_direct_gap_at": "Γ", "band_gap_with_spin_orbit_eV": 2.07, "least_direct_gap_with_spin_orbit_eV": 2.26}, "ground_state": {"method": "r²SCAN", "program": "dft", "energy_above_hull_meV_per_atom": 53, "band_gap_eV": 1.58, "band_gap_with_spin_orbit_eV": 1.58, "magnetic_order": "none"}, "run_times": {"this_property": ["HSE06 single point with band energies (28 atoms, 24 k-points, bands at 1 k-point): 35 s on 16 vCPUs (AMD EPYC).", "HSE06 single point (28 atoms, 16 k-points): 23 s on 16 vCPUs (AMD EPYC).", "HSE06+SOC single point (28 atoms, 16 k-points): 76 s on 32 vCPUs (AMD EPYC).", "Together these used 56 vCPU-minutes."]}}